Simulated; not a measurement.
{"formula": "ZnIn2GeN4", "space_group": "I-42m", "property": "dielectric response", "method": {"name": "r²SCAN perturbation theory, at 0 K", "program": "dft", "known_error": "In our tests against measurements, in r²SCAN, electronic permittivities of main-group and closed-shell compounds were typically 4% too high (65 crystals), and static ones under 20 were 4% off (85, mostly measured at room temperature)."}, "notes": ["In our tests on crystals that have gaps under 1.5 eV and no Pb or Bi, the electronic permittivity was up to 40% off.", "The indices and the reflectance, at normal incidence, hold well below the gap and above the vibrations, and the polarisability is by Clausius and Mossotti's relation. A single permittivity is a mean over directions, and the single index and the reflectance follow from the mean electronic permittivity. The principal indices are listed lowest first, and the birefringence is their spread.", "Tensors have x along a and y in the plane of a and b, and a Born tensor is that of the atom at its site's listed position, with a row for each direction of the field.", "The listed frequencies are harmonic, at Γ and transverse, with each degenerate set given once. Stability away from Γ wasn't calculated.", "The static permittivity is for a cell that keeps its shape, so it leaves out any part from a piezoelectric strain."], "caution": "Some of these results are doubtful; see the notes after them.", "structure": {"cell": {"a": 4.774, "c": 9.396}, "sites": [["Zn", "2a", 0, 0, 0], ["In", "4d", 0, 0.5, 0.25], ["Ge", "2b", 0, 0, 0.5], ["N", "8i", 0.2318, 0.2318, 0.3896]], "relaxed_in": "r²SCAN", "starting_structure": "a calculated one from the Alexandria database"}, "values": {"static_permittivity": 12.4, "electronic_permittivity": 7.02, "ionic_permittivity": 5.35, "refractive_index": 2.65, "principal_refractive_indices": [2.645, 2.651, 2.651], "birefringence": 0.005, "reflectance_below_the_gap": 0.204, "electronic_polarisability_Å3_per_formula_unit": 17.1, "static_permittivity_tensor": [[12.6, 0, 0], [0, 12.6, 0], [0, 0, 11.9]], "electronic_permittivity_tensor": [[7.03, 0, 0], [0, 7.03, 0], [0, 0, 7.0]], "born_charges_e": [{"site": "Zn", "mean": 2.15, "tensor": [[2.33, 0, 0], [0, 2.33, 0], [0, 0, 1.78]]}, {"site": "In", "mean": 2.93, "tensor": [[2.88, 0.08, 0], [-0.08, 2.88, 0], [0, 0, 3.03]]}, {"site": "Ge", "mean": 3.13, "tensor": [[3.07, 0, 0], [0, 3.07, 0], [0, 0, 3.26]]}, {"site": "N", "mean": -2.79, "tensor": [[-2.79, -0.21, 0.33], [-0.21, -2.79, 0.33], [0.3, 0.3, -2.78]]}], "infrared_active_frequencies_cm-1": [142, 165, 179, 240, 295, 453, 455, 529, 639, 649], "permittivity_that_each_adds": [0.03, 0.05, 0.02, 0.78, 0.06, 1.17, 1.13, 1.48, 0.39, 0.25], "other_optical_frequencies_cm-1": [141, 522, 574, 627, 698], "highest_polar_longitudinal_frequency_cm-1": 715}, "ground_state": {"method": "r²SCAN", "program": "dft", "energy_above_hull_meV_per_atom": 47, "magnetic_order": "none"}, "notes_on_the_results": {"notes": ["The k-mesh may be coarse for the vibrations. It wasn't refined further, since a small error in their forces would change the static permittivity by under 4%.", "The least direct gap is only 0.77 eV in r²SCAN, whose gaps are usually too narrow, so the electronic permittivity and the figures that grow with it may be too large. In our tests r²SCAN's ε∞ was 7% above measurement in GaAs, but 29% in Cu₂O, whose band edge has d states.", "Of the 5.35 that the ions add to the mean permittivity, 1.48 comes from the vibration at 529 cm⁻¹ (kinetic energy 91% N), 1.17 from that at 453 cm⁻¹ (85% N and 10% Ge) and 1.13 from that at 455 cm⁻¹ (89% N). The lowest vibration that adds 0.1 or more is at 240 cm⁻¹ (46% Ge, 33% Zn and 13% In), and adds 0.78. The polar vibrations' mean frequency, weighted by what each adds and taken over inverse squares, is 403 cm⁻¹. That leaves out those under 240 cm⁻¹, which together add only 0.10.", "The lowest optical vibration's kinetic energy is 96% In, and the highest one's 100% N.", "The remaining notes are on the crystal's structure and ground state.", "At its size, the gap in r²SCAN is typically 20 to 40% too narrow, by our tests, and can be under half the real one."]}, "run_times": {"this_property": ["r²SCAN DFPT Γ-point phonons, permittivity and Born charges with their ground state (8 atoms, 400 k-points, further k-points of its own for the field's response): 23 s on 16 vCPUs (AMD EPYC)."]}}